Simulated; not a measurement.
{"material": "amorphous Ge₃₂Sb₅Te₆₃", "family": "selector and phase-change alloys", "design": {"base": "Te", "second": "Sb", "second_percent": 5, "third": "Ge", "third_percent": 32, "fourth": null, "fourth_percent": 0}, "nominal_atomic_percent": {"Ge": 32.0, "Sb": 5.0, "Te": 63.0}, "method": "A learned potential (a NEP) cooled 6 melts of about 100 atoms (starting temperature 1200 K) at 0.7 to 2.1 K/ps, under 0.3 GPa, and another, PET-MAD, annealed them. r²SCAN+rVV10 then relaxed each glass's atoms and volume at 0 K. The melts were cooled under a load, which was chosen to bring six trial glasses near their measured densities. So fast a quench leaves more disorder than a real glass has, and the composition may really crystallise or unmix. The cells were relaxed in r²SCAN+rVV10 at one k-point, without spin, first by VASP and then more tightly by our DFT code, which moved a cell's atoms by up to 0.21 Å. The density, the neighbours, the spectrum and HSE06's levels are our DFT code's, of the cells as it left them. The moduli, the formation energy and any dielectric constant are VASP's, of the cells as VASP had left them. A cell counts as relaxed if no force is over 0.15 eV/Å. A learned potential proposes how the ions follow a strain or a field, and directions in which it slides are pinned. That can leave one cell's modulus a fifth too high. The moduli are Voigt's averages, an upper bound. Neighbours are counted within 0.4 Å of the sum of their covalent radii but not across four-membered rings, and their means are over the atoms. The mean bond length averages each kind of bond's median. The formation energy is from the elements' crystals and molecules, whose runs had their own cutoff and k-meshes, with no correction. The electrons' responses are plain r²SCAN's. The spectrum is our DFT code's, of independent electrons on a 2×2×2 mesh, with the empty bands raised by HSE06's shift. Tauc's line is fitted where α is 100,000 to 400,000 per cm. The index is at 1550 nm, from that spectrum alone. The index leaves out the defects' absorption, below the Tauc gap or under 0.25 eV in r²SCAN. A nearly gapless cell's index can be a fifth from the others'. The gap between a cell's HSE06 levels is left out where its gap at Γ in r²SCAN+rVV10 is under 0.25 eV, as such a cell may have a lower state with spin. In plain r²SCAN the mean gap of the cells whose HSE06 gaps are given is 0.42 eV at Γ, but 0.27 eV on the spectrum's mesh, so a gap at Γ can overstate a cell's band gap.", "check_against_measurements": {"summary": "Against measurements on chalcogenide films and glasses, this method's mean error, and its root-mean-square error in a change, were: density 3% low and 4% (32 cases, and 1 with no value); Young's modulus 14% low and 20% (32 cases); index 7% high and 11% (18 cases); dielectric constant κ 4% high and 24% (8 cases, and 2 with no value); Tauc gap 22% low and 29% (27 cases). Over amorphous materials of all sorts, they were 1% high and 2% for 50 bond lengths, and 1% high and 13% for 53 coordination numbers. Between like materials the Tauc gap did no better than predicting no change. There were too few cases to judge dielectric constant κ. No formation energy or thermal conductivity was compared. The check didn't have our DFT code's relaxation, spectra and levels, so the errors with those are untested.", "properties": {"density": {"bar": "met", "least_change_taken_as_resolved": "10%"}, "Young's modulus": {"bar": "missed, with an error in a change of 20%, against a bar of 13% and 44% for predicting no change", "least_change_taken_as_resolved": "22%"}, "refractive index": {"bar": "missed, with an error in a change of 11%, against a bar of 3.5% and 22% for predicting no change", "least_change_taken_as_resolved": "13%"}, "mean bond length": {"bar": "missed, with an error in a change of 2.7% among films, against a bar of 2% and 22% for predicting no change", "least_change_taken_as_resolved": "4%"}, "mean coordination number": {"bar": "missed, with an error in a change of 13% (15% among films), against a bar of 10% and 69% for predicting no change", "least_change_taken_as_resolved": "17%"}}, "failed": {"Tauc gap, between like materials": "an error in a change of 29%, against a bar of 9% and 24% for predicting no change"}}, "density_g_per_cm3": {"mean": 5.502, "standard_error": 0.036, "cells": 6}, "youngs_modulus_gpa": null, "refractive_index": {"mean": 4.638, "standard_error": 0.062, "cells": 6}, "static_dielectric_constant": {"mean": 33.383, "standard_error": 0.451, "cells": 2}, "tauc_gap_ev": {"mean": 0.507, "standard_error": 0.049, "cells": 6}, "mean_coordination": {"mean": 2.79, "standard_error": 0.021, "cells": 6}, "mean_bond_length_angstrom": {"mean": 2.725, "standard_error": 0.007, "cells": 6}, "formation_energy_ev_per_atom": {"mean": 0.05, "standard_error": 0.003, "cells": 6}, "reuss_lower_bound_on_youngs_modulus_gpa": null, "neighbours": {"Ge": {"Ge": {"number": 0.271, "median_distance_angstrom": 2.55}, "Te": {"number": 3.26, "median_distance_angstrom": 2.685}}, "Sb": {"Ge": {"number": 0.067, "median_distance_angstrom": 2.662}, "Te": {"number": 3.3, "median_distance_angstrom": 2.89}}, "Te": {"Ge": {"number": 1.656, "median_distance_angstrom": 2.685}, "Sb": {"number": 0.262, "median_distance_angstrom": 2.89}, "Te": {"number": 0.444, "median_distance_angstrom": 2.879}}}, "spectrum": {"note": "Near and below the gap it includes the defect states that so fast a quench leaves. There one cell's transition can dominate, and so coarse a mesh can exaggerate it. Points that those lowest transitions dominate are left out.", "photon_energy_ev": [1.0, 1.5, 2.0, 2.5, 3.0, 3.5], "epsilon_2": [8.143, 13.054, 15.851, 16.048, 15.565, 14.504]}, "each_cells_hse06_gap_between_levels_at_gamma_ev": [0.597, 0.614, null, 0.719, 0.763, 0.569], "hse06_shift_of_the_spectrum_ev": 0.27, "each_cells_refractive_index": [4.372, 4.674, 4.864, 4.585, 4.689, 4.669], "notes_on_the_results": {"why_null": "Values of youngs_modulus_gpa and reuss_lower_bound_on_youngs_modulus_gpa that aren't known to be sound are left out.", "remarks": ["2 of the 6 melts showed Bragg peaks at first, and ended amorphous only when cooled again, faster.", "Cell 1 gave no response to a field. As VASP had left it, its gap in r²SCAN is under 0.25 eV on the spectrum's finer mesh, which is too narrow for a finite field, and its response is left out.", "Cell 3 gave no response to a field. As VASP had left it, its gap in r²SCAN is under 0.25 eV, which is too narrow for a finite field.", "HSE06's highest filled and lowest empty levels at Γ may be a defect's.", "HSE06's shift is how much further apart it puts the six levels on each side of the gap, on average, than r²SCAN does.", "Tauc's line is fitted to the cells' mean r²SCAN spectrum of independent electrons, raised by HSE06's shift, where α is 100,000 to 400,000 cm⁻¹.", "The cells that have a spectrum have a mean density of 5.502 g/cm³.", "These cells' mean spectrum absorbs at the index's wavelength (α is about 50,000 cm⁻¹), so that figure is the real part."]}, "run_times": ["melt and quench on a learned NEP in LAMMPS, and an anneal on PET-MAD-S 1.6, 6 runs (98 to 102 atoms): 784 to 1,367 s each on 4 vCPUs (AMD EPYC).", "r²SCAN+rVV10 relaxation in our DFT code, 6 runs (98 to 102 atoms): 57 to 205 s each on 8 vCPUs (AMD EPYC, Intel Xeon).", "r²SCAN optical spectrum and HSE06 levels in our DFT code, 6 runs (98 to 102 atoms): 112 to 223 s each on 16 vCPUs (AMD EPYC)."]}